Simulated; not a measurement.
{"series": "H as an interstitial at the interfaces of NiAl (CsCl type)", "what_changes": "the other material or the faces that meet", "about": "These values are gathered from the members' own records, and the series may have further members that aren't given here. A pair of members is compared in the methods that have both. The methods disagree on it if two put it in opposite orders, each by more than any stated margin, and it's otherwise too close to tell if one is within that margin. Signs are counted likewise. A percentage is null where the mean size is within the margin. Agreement between methods doesn't show that they're right.", "quantities": [{"quantity": "segregation energy, in eV: the guest's lowest form at the interface less its lowest in the bulk, so negative where it's bound", "methods_and_checks": [{"for": ["coincidence interface of NiAl(110) with two sheets of graphene"], "about": "r²SCAN+rVV10 relaxations, from a learned potential's search, with the other methods as single points on those structures, scaled to their own lattices. They're at 0 K, with one guest in a small periodic cell. A guest is kept to its named sort of site, in the bulk too, though it may prefer another. In our tests on 6 cases at interfaces, twice the area moved the lowest segregation energy by 0.04 eV on average (8% of the mean size, and at most 0.11 eV), and the change in the work of separation by 0.07 eV on average (8% of the mean size, and at most 0.18 eV). Harder searches on other potentials found a form over 0.05 eV lower, in the bulk or at the interface, in none of 20 random cases, and on the faces in 4 of 20. None of those tests had a compound wire or SiO2. An added guest in a conducting compound has many forms. Too few measurements could be compared to pass or fail our segregation energies at interfaces. Against the only one, a loosely measured enthalpy at Al's interface with Al₂O₃, r²SCAN bound the guest too weakly, by 57% of the measured size."}, {"for": ["coincidence interface of NiAl(110) with Si-terminated 3C-SiC(111)", "coincidence interface of NiAl(110) with Ru(0001)", "coincidence interface of NiAl(110) with bcc Ta(110)", "metastable form of the coincidence interface of NiAl(110) with N-terminated wurtzite AlN(000-1)", "coincidence interface of NiAl(110) with N-terminated wurtzite AlN(000-1)", "coincidence interface of NiAl(110) with Ta-terminated WC-type TaN(0001)", "coincidence interface of NiAl(110) with O-terminated α-quartz SiO2(0001)"], "about": "r²SCAN relaxations, from a learned potential's search, with the other methods as single points on those structures, scaled to their own lattices. They're at 0 K, with one guest in a small periodic cell. A guest is kept to its named sort of site, in the bulk too, though it may prefer another. In our tests on 6 cases at interfaces, twice the area moved the lowest segregation energy by 0.04 eV on average (8% of the mean size, and at most 0.11 eV), and the change in the work of separation by 0.07 eV on average (8% of the mean size, and at most 0.18 eV). Harder searches on other potentials found a form over 0.05 eV lower, in the bulk or at the interface, in none of 20 random cases, and on the faces in 4 of 20. None of those tests had a compound wire or SiO2. An added guest in a conducting compound has many forms. Too few measurements could be compared to pass or fail our segregation energies at interfaces. Against the only one, a loosely measured enthalpy at Al's interface with Al₂O₃, r²SCAN bound the guest too weakly, by 57% of the measured size."}], "members": [{"member": "coincidence interface of NiAl(110) with two sheets of graphene", "r²SCAN+rVV10": -1.21, "rev-vdW-DF2": -1.08, "RPBE+D4": -1.06}, {"member": "coincidence interface of NiAl(110) with Si-terminated 3C-SiC(111)", "r²SCAN": -0.63, "PBEsol": -0.59, "RPBE": -0.57}, {"member": "coincidence interface of NiAl(110) with Ru(0001)", "r²SCAN": -0.6, "PBEsol": -0.62, "RPBE": -0.6}, {"member": "coincidence interface of NiAl(110) with bcc Ta(110)", "note": "In its lowest form at the interface the guest has slipped into or just under the first layer of the Ta, and deeper places there may be lower still.", "r²SCAN": -1.1, "PBEsol": -1.0, "RPBE": -0.99}, {"member": "metastable form of the coincidence interface of NiAl(110) with N-terminated wurtzite AlN(000-1)", "note": "The clean interface is only metastable. ", "r²SCAN": -0.79, "PBEsol": -0.75, "RPBE": -0.7}, {"member": "coincidence interface of NiAl(110) with N-terminated wurtzite AlN(000-1)", "r²SCAN": -0.88, "PBEsol": -0.81, "RPBE": -0.77}, {"member": "coincidence interface of NiAl(110) with Ta-terminated WC-type TaN(0001)", "r²SCAN": -0.89, "PBEsol": -0.83, "RPBE": -0.85}, {"member": "coincidence interface of NiAl(110) with O-terminated α-quartz SiO2(0001)", "note": "In RPBE, at the interface, there's no value. Another form or spin state lies over 0.05 eV below r²SCAN's lowest there, in that method.", "r²SCAN": -1.51, "PBEsol": -1.38}], "agreement": {"margin": 0.05, "all methods": {"on_each_member's_sign": {"agree": 8, "disagree": 0}, "on_each_pair's_order": {"agree": 19, "disagree": 0, "too_close_to_tell": 2}}, "PBEsol against r²SCAN": {"on_each_member's_sign": {"agree": 7, "disagree": 0}, "on_each_pair's_order": {"agree": 19, "disagree": 0, "too_close_to_tell": 2}, "mean_difference": 0.06, "mean_absolute_difference_as_percent_of_the_mean_size": 7.2, "mean_absolute_difference_in_changes_between_members_as_percent_of_their_mean_size": 15.9}, "RPBE against r²SCAN": {"on_each_member's_sign": {"agree": 6, "disagree": 0}, "on_each_pair's_order": {"agree": 13, "disagree": 0, "too_close_to_tell": 2}, "mean_difference": 0.0683, "mean_absolute_difference_as_percent_of_the_mean_size": 8.4, "mean_absolute_difference_in_changes_between_members_as_percent_of_their_mean_size": 23.4}}}, {"quantity": "change in the ideal work of separation, in eV for each guest, when the interface is parted into two free faces, with the guest on the face of the wire", "methods_and_checks": [{"for": ["coincidence interface of NiAl(110) with two sheets of graphene"], "about": "r²SCAN+rVV10 relaxations, from a learned potential's search, with the other methods as single points on those structures, scaled to their own lattices. They're at 0 K, with one guest in a small periodic cell. A guest is kept to its named sort of site, in the bulk too, though it may prefer another. In our tests on 6 cases at interfaces, twice the area moved the lowest segregation energy by 0.04 eV on average (8% of the mean size, and at most 0.11 eV), and the change in the work of separation by 0.07 eV on average (8% of the mean size, and at most 0.18 eV). Harder searches on other potentials found a form over 0.05 eV lower, in the bulk or at the interface, in none of 20 random cases, and on the faces in 4 of 20. None of those tests had a compound wire or SiO2. An added guest in a conducting compound has many forms. This sort missed its lab check, of the sign of a guest's effect on adhesion. With the guest in the lowest form that counted on either face, r²SCAN (in some cases r²SCAN+rVV10) had the right sign in 12 of 13 cases where it lowers a measured adhesion, and in 6 of 11 where it raises one (3 of 11 before we found values on oxides' faces unsound, and stopped counting them). With the guest kept on the wire's face those were 9 of 13 and 9 of 11. Most of the measurements are loose, and a bare face can be far more reactive than a real one."}, {"for": ["coincidence interface of NiAl(110) with Si-terminated 3C-SiC(111)", "coincidence interface of NiAl(110) with Ru(0001)", "coincidence interface of NiAl(110) with bcc Ta(110)", "metastable form of the coincidence interface of NiAl(110) with N-terminated wurtzite AlN(000-1)", "coincidence interface of NiAl(110) with N-terminated wurtzite AlN(000-1)", "coincidence interface of NiAl(110) with Ta-terminated WC-type TaN(0001)", "coincidence interface of NiAl(110) with O-terminated α-quartz SiO2(0001)"], "about": "r²SCAN relaxations, from a learned potential's search, with the other methods as single points on those structures, scaled to their own lattices. They're at 0 K, with one guest in a small periodic cell. A guest is kept to its named sort of site, in the bulk too, though it may prefer another. In our tests on 6 cases at interfaces, twice the area moved the lowest segregation energy by 0.04 eV on average (8% of the mean size, and at most 0.11 eV), and the change in the work of separation by 0.07 eV on average (8% of the mean size, and at most 0.18 eV). Harder searches on other potentials found a form over 0.05 eV lower, in the bulk or at the interface, in none of 20 random cases, and on the faces in 4 of 20. None of those tests had a compound wire or SiO2. An added guest in a conducting compound has many forms. This sort missed its lab check, of the sign of a guest's effect on adhesion. With the guest in the lowest form that counted on either face, r²SCAN (in some cases r²SCAN+rVV10) had the right sign in 12 of 13 cases where it lowers a measured adhesion, and in 6 of 11 where it raises one (3 of 11 before we found values on oxides' faces unsound, and stopped counting them). With the guest kept on the wire's face those were 9 of 13 and 9 of 11. Most of the measurements are loose, and a bare face can be far more reactive than a real one."}], "members": [{"member": "coincidence interface of NiAl(110) with two sheets of graphene", "r²SCAN+rVV10": 0.0, "rev-vdW-DF2": 0.01, "RPBE+D4": -0.02}, {"member": "coincidence interface of NiAl(110) with Si-terminated 3C-SiC(111)", "note": "In r²SCAN, PBEsol and RPBE, on the faces, the cell without the guest is magnetic, and the guest can change its moments. ", "r²SCAN": -0.56, "PBEsol": -0.51, "RPBE": -0.49}, {"member": "coincidence interface of NiAl(110) with Ru(0001)", "note": "The clean NiAl parts more easily within itself, so this isn't where the joint would break, and its own atoms may also gain by staying on the other face.", "r²SCAN": -0.58, "PBEsol": -0.47, "RPBE": -0.45}, {"member": "coincidence interface of NiAl(110) with bcc Ta(110)", "note": "In its lowest form at the interface the guest has slipped into or just under the first layer of the Ta, and deeper places there may be lower still. The clean NiAl parts more easily within itself, so this isn't where the joint would break, and its own atoms may also gain by staying on the other face.", "r²SCAN": -0.09, "PBEsol": -0.1, "RPBE": -0.07}, {"member": "metastable form of the coincidence interface of NiAl(110) with N-terminated wurtzite AlN(000-1)", "note": "The clean interface is only metastable. In r²SCAN, PBEsol and RPBE, on the faces, the cell without the guest is magnetic, and the guest can change its moments. The clean NiAl parts more easily within itself, so this isn't where the joint would break, and its own atoms may also gain by staying on the other face. So its faces are metastable, and the value of a guest that disturbs them is unsure by up to about 0.6 eV. ", "r²SCAN": -0.71, "PBEsol": -0.52, "RPBE": -0.64}, {"member": "coincidence interface of NiAl(110) with N-terminated wurtzite AlN(000-1)", "note": "In r²SCAN, PBEsol and RPBE, on the faces, the cell without the guest is magnetic, and the guest can change its moments. The clean NiAl parts more easily within itself, so this isn't where the joint would break, and its own atoms may also gain by staying on the other face. ", "r²SCAN": -0.42, "PBEsol": -0.34, "RPBE": -0.41}, {"member": "coincidence interface of NiAl(110) with Ta-terminated WC-type TaN(0001)", "note": "In r²SCAN, on the faces, the cell without the guest is magnetic, which may be an artefact. The clean NiAl parts more easily within itself, so this isn't where the joint would break, and its own atoms may also gain by staying on the other face.", "r²SCAN": -0.31, "PBEsol": -0.27, "RPBE": -0.22}, {"member": "coincidence interface of NiAl(110) with O-terminated α-quartz SiO2(0001)", "note": "In RPBE, at the interface, there's no value. Another form or spin state lies over 0.05 eV below r²SCAN's lowest there, in that method. In r²SCAN, PBEsol and RPBE, on the faces, the cell without the guest is magnetic, and the guest can change its moments. The clean NiAl parts more easily within itself, so this isn't where the joint would break, and its own atoms may also gain by staying on the other face. So its faces are metastable, and the value of a guest that disturbs them is unsure by up to about 1.0 eV. The bare oxygen-rich face is far more reactive than a real one, and the lowest way of pairing its oxygens wasn't searched for.", "r²SCAN": 0.02, "PBEsol": 0.0}], "agreement": {"margin": 0.05, "all methods": {"on_each_member's_sign": {"agree": 6, "disagree": 0, "too_close_to_tell": 2}, "on_each_pair's_order": {"agree": 17, "disagree": 0, "too_close_to_tell": 4}}, "PBEsol against r²SCAN": {"on_each_member's_sign": {"agree": 6, "disagree": 0, "too_close_to_tell": 1}, "on_each_pair's_order": {"agree": 18, "disagree": 0, "too_close_to_tell": 3}, "mean_difference": 0.0629, "mean_absolute_difference_as_percent_of_the_mean_size": 18.6, "mean_absolute_difference_in_changes_between_members_as_percent_of_their_mean_size": 26.6}, "RPBE against r²SCAN": {"on_each_member's_sign": {"agree": 6, "disagree": 0}, "on_each_pair's_order": {"agree": 13, "disagree": 0, "too_close_to_tell": 2}, "mean_difference": 0.065, "mean_absolute_difference_as_percent_of_the_mean_size": 14.6, "mean_absolute_difference_in_changes_between_members_as_percent_of_their_mean_size": 20.0}}}, {"quantity": "change in the ideal work of separation, in eV for each guest, when the interface is parted into two free faces, with the guest on the face of the other material", "methods_and_checks": [{"for": ["coincidence interface of NiAl(110) with two sheets of graphene"], "about": "r²SCAN+rVV10 relaxations, from a learned potential's search, with the other methods as single points on those structures, scaled to their own lattices. They're at 0 K, with one guest in a small periodic cell. A guest is kept to its named sort of site, in the bulk too, though it may prefer another. In our tests on 6 cases at interfaces, twice the area moved the lowest segregation energy by 0.04 eV on average (8% of the mean size, and at most 0.11 eV), and the change in the work of separation by 0.07 eV on average (8% of the mean size, and at most 0.18 eV). Harder searches on other potentials found a form over 0.05 eV lower, in the bulk or at the interface, in none of 20 random cases, and on the faces in 4 of 20. None of those tests had a compound wire or SiO2. An added guest in a conducting compound has many forms. This sort missed its lab check, of the sign of a guest's effect on adhesion. With the guest in the lowest form that counted on either face, r²SCAN (in some cases r²SCAN+rVV10) had the right sign in 12 of 13 cases where it lowers a measured adhesion, and in 6 of 11 where it raises one (3 of 11 before we found values on oxides' faces unsound, and stopped counting them). With the guest kept on the wire's face those were 9 of 13 and 9 of 11. Most of the measurements are loose, and a bare face can be far more reactive than a real one."}, {"for": ["coincidence interface of NiAl(110) with Si-terminated 3C-SiC(111)", "coincidence interface of NiAl(110) with Ru(0001)", "coincidence interface of NiAl(110) with bcc Ta(110)", "metastable form of the coincidence interface of NiAl(110) with N-terminated wurtzite AlN(000-1)", "coincidence interface of NiAl(110) with N-terminated wurtzite AlN(000-1)", "coincidence interface of NiAl(110) with Ta-terminated WC-type TaN(0001)"], "about": "r²SCAN relaxations, from a learned potential's search, with the other methods as single points on those structures, scaled to their own lattices. They're at 0 K, with one guest in a small periodic cell. A guest is kept to its named sort of site, in the bulk too, though it may prefer another. In our tests on 6 cases at interfaces, twice the area moved the lowest segregation energy by 0.04 eV on average (8% of the mean size, and at most 0.11 eV), and the change in the work of separation by 0.07 eV on average (8% of the mean size, and at most 0.18 eV). Harder searches on other potentials found a form over 0.05 eV lower, in the bulk or at the interface, in none of 20 random cases, and on the faces in 4 of 20. None of those tests had a compound wire or SiO2. An added guest in a conducting compound has many forms. This sort missed its lab check, of the sign of a guest's effect on adhesion. With the guest in the lowest form that counted on either face, r²SCAN (in some cases r²SCAN+rVV10) had the right sign in 12 of 13 cases where it lowers a measured adhesion, and in 6 of 11 where it raises one (3 of 11 before we found values on oxides' faces unsound, and stopped counting them). With the guest kept on the wire's face those were 9 of 13 and 9 of 11. Most of the measurements are loose, and a bare face can be far more reactive than a real one."}], "members": [{"member": "coincidence interface of NiAl(110) with two sheets of graphene", "r²SCAN+rVV10": 1.98, "rev-vdW-DF2": 1.86, "RPBE+D4": 1.91}, {"member": "coincidence interface of NiAl(110) with Si-terminated 3C-SiC(111)", "note": "In r²SCAN, PBEsol and RPBE, on the faces, the cell without the guest is magnetic, and the guest can change its moments. ", "r²SCAN": -1.66, "PBEsol": -1.52, "RPBE": -1.68}, {"member": "coincidence interface of NiAl(110) with Ru(0001)", "note": "The clean NiAl parts more easily within itself, so this isn't where the joint would break, and its own atoms may also gain by staying on the other face.", "r²SCAN": -0.76, "PBEsol": -0.69, "RPBE": -0.68}, {"member": "coincidence interface of NiAl(110) with bcc Ta(110)", "note": "In its lowest form at the interface the guest has slipped into or just under the first layer of the Ta, and deeper places there may be lower still. The clean NiAl parts more easily within itself, so this isn't where the joint would break, and its own atoms may also gain by staying on the other face.", "r²SCAN": -0.77, "PBEsol": -0.67, "RPBE": -0.74}, {"member": "metastable form of the coincidence interface of NiAl(110) with N-terminated wurtzite AlN(000-1)", "note": "The clean interface is only metastable. In r²SCAN, PBEsol and RPBE, on the faces, the cell without the guest is magnetic, and the guest can change its moments. The clean NiAl parts more easily within itself, so this isn't where the joint would break, and its own atoms may also gain by staying on the other face. So its faces are metastable, and the value of a guest that disturbs them is unsure by up to about 0.6 eV. ", "r²SCAN": -2.42, "PBEsol": -2.46, "RPBE": -2.44}, {"member": "coincidence interface of NiAl(110) with N-terminated wurtzite AlN(000-1)", "note": "In r²SCAN, PBEsol and RPBE, on the faces, the cell without the guest is magnetic, and the guest can change its moments. The clean NiAl parts more easily within itself, so this isn't where the joint would break, and its own atoms may also gain by staying on the other face. ", "r²SCAN": -2.35, "PBEsol": -2.41, "RPBE": -2.38}, {"member": "coincidence interface of NiAl(110) with Ta-terminated WC-type TaN(0001)", "note": "In r²SCAN, on the faces, the cell without the guest is magnetic, which may be an artefact. The clean NiAl parts more easily within itself, so this isn't where the joint would break, and its own atoms may also gain by staying on the other face.", "r²SCAN": -1.35, "PBEsol": -1.21, "RPBE": -1.23}], "agreement": {"margin": 0.05, "all methods": {"on_each_member's_sign": {"agree": 7, "disagree": 0}, "on_each_pair's_order": {"agree": 13, "disagree": 0, "too_close_to_tell": 2}}, "PBEsol against r²SCAN": {"on_each_member's_sign": {"agree": 6, "disagree": 0}, "on_each_pair's_order": {"agree": 13, "disagree": 0, "too_close_to_tell": 2}, "mean_difference": 0.0583, "mean_absolute_difference_as_percent_of_the_mean_size": 5.9, "mean_absolute_difference_in_changes_between_members_as_percent_of_their_mean_size": 11.8}, "RPBE against r²SCAN": {"on_each_member's_sign": {"agree": 6, "disagree": 0}, "on_each_pair's_order": {"agree": 14, "disagree": 0, "too_close_to_tell": 1}, "mean_difference": 0.0267, "mean_absolute_difference_as_percent_of_the_mean_size": 3.2, "mean_absolute_difference_in_changes_between_members_as_percent_of_their_mean_size": 8.2}}}]}